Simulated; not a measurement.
{"formula": "Ag2ICl2", "space_group": "Immm", "property": "orbital make-up of the electronic states", "method": {"name": "r²SCAN+rVV10, with Löwdin's projections of the states", "program": "our DFT code", "known_error": "In our tests on 61 crystals, our DFT code and VASP agreed within 0.05 eV on a centre and 1 point on a share nine times in ten, but another choice of orbitals often changes a share by 10 to 60% of itself, and typically moves a centre by 0.1 eV, or by 0.3 for an early metal's d and 0.7 for a metal's p."}, "notes": ["Our DFT code projects the states on free atoms' orbitals, made orthogonal by Löwdin's method, and our own script averages over energy, so counts and shares are approximate.", "A shell's centre is the mean energy of the middle 80% of its filled states, over all its element's atoms, and its marks are the means around their 10% and 90% points. Its count includes its share of the bonds, so a formally empty shell has one too.", "Energies are from the Fermi level, and states are counted down to −12 eV, or −17 for I 5p and Cl 3p. A shell may have gaps between its marks, so its centre is a mean and needn't be a level. Weight in a distant band can pull a mark far out, and the centre too.", "Densities of states are of both spins, and are converged to about 5%, except beside narrow peaks and in dips. Those at the Fermi level are averaged over about 0.1 eV, so beside a steep edge they take in its tail.", "The rest of the states lies in shells that aren't named, such as most elements' outer s, or in no orbital, as between the atoms. Most metals' empty p shells aren't projected on, so their neighbours' counts and shares take in part of that weight.", "These states are calculated without spin–orbit coupling, which would split I 5p."], "caution": "The crystal's structure or ground state is in some doubt; see the notes after the results.", "structure": {"cell": {"a": 3.836, "b": 5.74, "c": 11.841}, "sites": [["Ag", "4i", 0, 0, 0.1763], ["I", "2b", 0, 0.5, 0.5], ["Cl", "4j", 0.5, 0, 0.3195]], "relaxed_in": "r²SCAN+rVV10", "starting_structure": "a calculated one from the Alexandria database"}, "values": {"filled_shells": {"Ag 4d": {"electrons_per_atom": 9.7, "centre_eV": -3.19, "lower_mark_eV": -4.6, "upper_mark_eV": -1.4}, "I 5p": {"electrons_per_atom": 5.2, "centre_eV": -2.64, "lower_mark_eV": -5.0, "upper_mark_eV": -0.7}, "Cl 3p": {"electrons_per_atom": 5.6, "centre_eV": -2.89, "lower_mark_eV": -4.6, "upper_mark_eV": -0.9}}, "states_at_the_fermi_level_per_eV_per_atom": 0.39, "mean_states_per_eV_per_atom_in_ranges_from_the_fermi_level": {"−1.5 to 0 eV": 0.85, "−0.3 to 0 eV": 0.42, "0 to 0.3 eV": 0.49, "0 to 1.5 eV": 0.13}, "shares_at_the_fermi_level_percent": {"I 5p": 36, "Ag 4d": 32, "Cl 3p": 29, "the rest": 3}, "states_at_the_fermi_level_per_eV_per_atom_of_its_element": {"Ag 4d": 0.32, "I 5p": 0.7, "Cl 3p": 0.28}}, "ground_state": {"method": "r²SCAN+rVV10", "program": "our DFT code", "energy_above_hull_meV_per_atom": 31, "magnetic_order": "none"}, "notes_on_the_results": {"notes": ["Within 1.5 eV of the Fermi level the density of states, per eV and atom and averaged over about 0.1 eV, is highest (1.83) at −1.10 eV. It stays above half of that from −1.28 to −0.88 eV. Within 1.5 eV of the Fermi level it is lowest (0.000) at the upper end of that range.", "The remaining notes are on the crystal's structure and ground state.", "By the formula's charges, there are holes on its Ag or its anions, which r²SCAN+rVV10 may spread too far. So the real crystal may have moments or a gap, as most other salts with such holes do in our calculations."]}, "run_times": {"this_property": ["Our DFT code, r²SCAN+rVV10 single point with density of states (5 atoms, 10×10×10 k-mesh, 18×18×18 k-mesh for the density of states): 29 s on 16 vCPUs (Intel Xeon)."]}}